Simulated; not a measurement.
{"material": "InSe on HfS₂", "family": "stacked monolayers of unlike semiconductors", "design": {"first": "HfS2", "second": "InSe"}, "what": "The band offsets of one monolayer on another. The barrier for an electron is the second sheet's conduction edge less the first's, and for a hole the first's valence edge less the second's. Where a sheet's two faces are of different elements, the one named last faces the other sheet. A polar sheet's free structure may be given either way up. No sheet's stability was tested. Structures are Cartesian, in Å.", "method": "Each free sheet is relaxed in r²SCAN+rVV10 within its structure type, after a rough relaxation in PBEsol. Its band edges against the vacuum are HSE06's, with r²SCAN's shift by spin–orbit coupling. A slightly strained common cell, relaxed in r²SCAN+rVV10, adds the dipole that joining makes. It stands for a twisted or incommensurate stack, on which the spacing and binding depend. The sheets' mixing of states and screening of each other are left out, as are excitons, and an alloy is one ordered cell. All is in VASP, without spin polarisation.", "check_against_measurements": {"summary": "No barrier for electrons was scored against a measurement in this family. Five between dichalcogenides of Mo, W or Pt were missed by 0.07 eV on average (Baranowski 2017, Li 2021, Catanzaro 2023, Zhao 2024, Zhang 2025). The one that was found for another sheet, from MoS₂ into BN, is converted from two measurements for holes that disagree (Xing 2020, Huberich 2026), and the calculation is 1.3 eV under their mean. The barrier for holes failed its check, mostly through doubtful measurements that it missed by up to 2.8 eV, as from WSe₂ into SnS₂ (Zribi 2019). It was 0.4 to 0.5 eV too small into BN from three dichalcogenides (Ulstrup 2019, Sushko 2020, Magorrian 2022), and 0.4 too large from MoSe₂ into PbI₂ (Xiao 2020). From WS₂ into GaS it is 0.97 eV, against 0.58 for stoichiometric GaS and 0.92 for a sulphur-poor film (Lu 2021). The least change below is a guess from those misses. No binding energy was checked.", "properties": {"barrier for electrons": {"bar": "unchecked", "least_change_taken_as_resolved": "0.6 eV"}}, "failed": {"barrier for holes": "an error in a change of 1.12 eV, against a bar of 0.35 and 1.07 for predicting no change, mostly through three doubtful measurements among nine"}}, "caution": "Some of these results are doubtful; see the notes after them.", "first": {"name": "HfS2", "formula": "HfS2", "structure_type": "octahedra, like CdI₂", "edges_against_the_facing_vacuum_eV": {"r2SCAN": {"valence": -6.692, "conduction": -5.065}, "HSE06": {"valence": -6.999, "conduction": -4.911}, "HSE06_with_spin_orbit_shift": {"valence": -6.925, "conduction": -4.918}}, "edges_in_this_cell's_zone": ["Γ", "M"], "gap_eV": 2.007, "least_direct_gap_eV": 2.883, "vacuum_rise_from_far_to_facing_side_eV": 0.0, "before_relaxing": {"symbols": ["S", "Hf", "S"], "cell": [[3.6465, 0.0, 0.0], [-1.82325, 3.157962, 0.0], [0.0, 0.0, 16.877623]], "positions": [[-0.0, 2.105308, 7.0], [0.0, 0.0, 8.438812], [1.82325, 1.052654, 9.877623]]}, "relaxed": {"symbols": ["S", "Hf", "S"], "cell": [[3.628752, 0.0, 0.0], [-1.814376, 3.142591, 0.0], [0.0, 0.0, 16.875097]], "positions": [[-0.0, 2.095061, 7.0], [-0.0, 0.0, 8.437548], [1.814376, 1.04753, 9.875097]]}}, "second": {"name": "InSe", "formula": "InSe", "structure_type": "like GaSe, with pairs of bonded cations", "edges_against_the_facing_vacuum_eV": {"r2SCAN": {"valence": -6.247, "conduction": -4.191}, "HSE06": {"valence": -6.51, "conduction": -4.098}, "HSE06_with_spin_orbit_shift": {"valence": -6.481, "conduction": -4.092}}, "edges_in_this_cell's_zone": ["0.26 Å⁻¹ from Γ", "Γ"], "gap_eV": 2.388, "least_direct_gap_eV": 2.426, "vacuum_rise_from_far_to_facing_side_eV": 0.0, "before_relaxing": {"symbols": ["Se", "In", "In", "Se"], "cell": [[4.0348, 0.0, 0.0], [-2.0174, 3.494239, 0.0], [0.0, 0.0, 19.238218]], "positions": [[0.0, 2.329493, 7.0], [0.0, 0.0, 8.199109], [0.0, 0.0, 11.039109], [0.0, 2.329493, 12.238218]]}, "relaxed": {"symbols": ["Se", "In", "In", "Se"], "cell": [[4.011502, 0.0, 0.0], [-2.005751, 3.474063, 0.0], [0.0, 0.0, 19.338105]], "positions": [[-0.0, 2.316042, 7.0], [-0.0, 0.0, 8.276036], [-0.0, 0.0, 11.062069], [-0.0, 2.316042, 12.338105]]}}, "alignment": "type II, with electrons in HfS₂ and holes in InSe, 1.62 eV apart", "barriers_from_first_into_second_eV": {"electron": 0.771, "hole": -0.389}, "stack": {"principal_strains": [[-0.0125, -0.0125], [0.0129, 0.0129]], "spacing_A": 3.382, "rigid_binding_meV_per_A2": 12.75, "rise_of_second_sheet_by_the_dipole_eV": -0.055, "before_relaxing": {"symbols": ["S", "Hf", "S", "S", "Hf", "S", "S", "Hf", "S", "S", "Hf", "S", "S", "Hf", "S", "S", "Hf", "S", "S", "Hf", "S", "S", "Hf", "S", "S", "Hf", "S", "Se", "In", "In", "Se", "Se", "In", "In", "Se", "Se", "In", "In", "Se", "Se", "In", "In", "Se", "Se", "In", "In", "Se", "Se", "In", "In", "Se", "Se", "In", "In", "Se"], "cell": [[10.750712, 0.0, 0.0], [-5.375356, 9.310389, 0.0], [0.0, 0.0, 25.552202]], "positions": [[0.0, 2.068976, 7.0], [0.0, 0.0, 8.437548], [1.791785, 1.034487, 9.875097], [-1.791785, 5.172439, 7.0], [-1.791785, 3.103463, 8.437548], [0.0, 4.13795, 9.875097], [-3.58357, 8.275902, 7.0], [-3.58357, 6.206926, 8.437548], [-1.791785, 7.241413, 9.875097], [3.583571, 2.068976, 7.0], [3.583571, 0.0, 8.437548], [5.375356, 1.034487, 9.875097], [1.791786, 5.172439, 7.0], [1.791785, 3.103463, 8.437548], [3.583571, 4.13795, 9.875097], [0.0, 8.275902, 7.0], [0.0, 6.206926, 8.437548], [1.791786, 7.241413, 9.875097], [7.167141, 2.068976, 7.0], [7.167141, 0.0, 8.437548], [8.958927, 1.034487, 9.875097], [5.375356, 5.172439, 7.0], [5.375356, 3.103463, 8.437548], [7.167142, 4.13795, 9.875097], [3.583571, 8.275902, 7.0], [3.583571, 6.206926, 8.437548], [5.375356, 7.241413, 9.875097], [6.453264, 1.056704, 18.552202], [7.98908, 2.830111, 17.276166], [7.98908, 2.830111, 14.490133], [6.453264, 1.056704, 13.214097], [3.381632, 3.716815, 18.552202], [4.917448, 5.490222, 17.276166], [4.917448, 5.490222, 14.490133], [3.381632, 3.716815, 13.214097], [-2.761632, 9.037037, 18.552202], [4.14954, 1.500056, 17.276166], [4.14954, 1.500056, 14.490133], [-2.761632, 9.037037, 13.214097], [0.31, 6.376926, 18.552202], [1.845816, 8.150334, 17.276166], [1.845816, 8.150334, 14.490133], [0.31, 6.376926, 13.214097], [-0.457908, 2.386759, 18.552202], [1.077908, 4.160167, 17.276166], [1.077908, 4.160167, 14.490133], [-0.457908, 2.386759, 13.214097], [4.14954, 7.706982, 18.552202], [0.31, 0.17, 17.276166], [0.31, 0.17, 14.490133], [4.14954, 7.706982, 13.214097], [7.221172, 5.046871, 18.552202], [-1.993724, 6.820278, 17.276166], [-1.993724, 6.820278, 14.490133], [7.221172, 5.046871, 13.214097]]}, "relaxed": {"symbols": ["S", "Hf", "S", "S", "Hf", "S", "S", "Hf", "S", "S", "Hf", "S", "S", "Hf", "S", "S", "Hf", "S", "S", "Hf", "S", "S", "Hf", "S", "S", "Hf", "S", "Se", "In", "In", "Se", "Se", "In", "In", "Se", "Se", "In", "In", "Se", "Se", "In", "In", "Se", "Se", "In", "In", "Se", "Se", "In", "In", "Se", "Se", "In", "In", "Se"], "cell": [[10.750712, 0.0, 0.0], [-5.375356, 9.310389, 0.0], [0.0, 0.0, 25.597205]], "positions": [[-0.001323, 2.068136, 7.002019], [8.1e-05, 0.000478, 8.464719], [1.789932, 1.040114, 9.921782], [-1.787394, 5.172721, 7.004617], [-1.790637, 3.102264, 8.462167], [0.000884, 4.139014, 9.925455], [-3.583516, 8.276386, 7.003163], [-3.581837, 6.206072, 8.459049], [-1.791828, 7.239684, 9.927076], [3.580357, 2.066561, 7.000876], [3.58246, -0.000794, 8.461072], [5.36964, 1.035403, 9.911668], [1.788138, 5.176079, 7.00277], [1.790707, 3.104495, 8.458589], [3.585622, 4.141718, 9.899214], [-0.000425, 8.272903, 7.005413], [0.00062, 6.207053, 8.465224], [1.796423, 7.24381, 9.924346], [7.169829, 2.065804, 7.001471], [7.167206, -0.000393, 8.462025], [8.956919, 1.032907, 9.926602], [5.377743, 5.174169, 7.0], [5.375267, 3.102332, 8.452413], [7.165139, 4.130756, 9.9075], [3.584478, 8.278754, 7.002113], [3.584262, 6.208742, 8.457216], [5.381378, 7.23896, 9.917916], [6.453893, 1.056935, 18.59534], [7.990093, 2.831793, 17.344102], [7.993365, 2.830362, 14.549977], [6.460597, 1.058517, 13.302371], [3.38122, 3.716167, 18.59441], [4.917124, 5.491265, 17.344959], [4.916449, 5.494299, 14.551987], [3.378758, 3.711107, 13.315414], [-2.76275, 9.036873, 18.596198], [4.149896, 1.49847, 17.34475], [4.150987, 1.493725, 14.551994], [-2.759714, 9.032839, 13.294305], [0.309945, 6.376567, 18.597205], [1.844632, 8.149889, 17.344168], [1.844156, 8.147957, 14.550801], [0.307001, 6.376056, 13.293258], [-0.457803, 2.386057, 18.595709], [1.077112, 4.161244, 17.344424], [1.069671, 4.160018, 14.551478], [-0.455638, 2.385675, 13.289999], [4.149159, 7.707307, 18.595401], [0.310108, 0.170366, 17.343358], [0.310051, 0.170442, 14.547182], [4.141396, 7.709237, 13.296419], [7.220521, 5.047019, 18.595298], [-1.992453, 6.821464, 17.344152], [-1.990517, 6.82271, 14.552424], [7.221163, 5.0547, 13.306545]]}}, "notes_on_the_results": {"warnings": ["One barrier is too near zero for this method to settle the type of alignment."]}, "run_times": ["r²SCAN+rVV10 relaxation of a free sheet in VASP, on 9×9 k-points (3 atoms): 265 s on 16 vCPUs (Intel Xeon).", "r²SCAN and HSE06 bands of a free sheet in VASP, on 18×18 k-points (3 atoms): 206 s on 16 vCPUs (Intel Xeon).", "r²SCAN bands of a free sheet with spin–orbit coupling in VASP, on 36×36 k-points (3 atoms): 525 s on 16 vCPUs (AMD EPYC).", "r²SCAN+rVV10 relaxation of a free sheet in VASP, on 8×8 k-points (4 atoms): 367 s on 16 vCPUs (AMD EPYC).", "r²SCAN and HSE06 bands of a free sheet in VASP, on 12×12 k-points (4 atoms): 353 s on 16 vCPUs (AMD EPYC).", "r²SCAN bands of a free sheet with spin–orbit coupling in VASP, on 24×24 k-points (4 atoms): 667 s on 16 vCPUs (AMD EPYC).", "r²SCAN+rVV10 search for the stack's spacing in VASP, on 2×2 k-points (55 atoms): 1,598 s on 16 vCPUs (AMD EPYC).", "r²SCAN+rVV10 relaxation of the stack in VASP, on 2×2 k-points (55 atoms): 3,510 s on 16 vCPUs (AMD EPYC).", "r²SCAN+rVV10 energy and dipole of the stack in VASP, on 2×2 k-points (55 atoms): 1,218 s on 16 vCPUs (Intel Xeon).", "r²SCAN+rVV10 energy and dipole of the stack's lower sheet in VASP, on 2×2 k-points (27 atoms): 623 s on 16 vCPUs (Intel Xeon).", "r²SCAN+rVV10 energy and dipole of the stack's upper sheet in VASP, on 2×2 k-points (28 atoms): 573 s on 16 vCPUs (AMD EPYC)."]}